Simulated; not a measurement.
{"material": "P6/mmm BaAg₅(10-10) on Fm-3m YSb(100)", "family": "joints between two conductors", "design": {"substrate": "YSb", "film": "BaAg5", "fit": 1}, "method": "One abrupt interface between two stoichiometric slabs in vacuum, at 0 K, with the film strained to the substrate. Indices are on the axes of each space group's standard setting. Each crystal was relaxed beforehand in r²SCAN+rVV10 in VASP. The learned potential PET-MAD ranked its faces and endings, and with D3 chose the arrangement, and but for magnetic metals and some other magnets set the film's thinning and inner displacements and each slab's far face, which DFT holds as they are. r²SCAN+rVV10 in our DFT code (PAW, 480 eV, dipole correction) relaxed up to 6 Å on each side of the interface, and the same atoms of each slab alone, for up to three pairs of endings. The values are those of the pair with the highest work of separation less the cost of its two cuts, which is the potential's less what the bare slabs gain in DFT.", "check_against_measurements": {"summary": "The works were compared with published values for 30 pairs. The 6 pairs of solid elements, whose values rest on estimated surface energies, were 0.27 J/m² off (root mean square), but the 24 of a metal on a carbide, nitride or boride, mostly measured as liquid drops and then raised by 28% (the median by which the solid metals' calculated surface energies exceed their liquids' measured surface tensions), were 1.3 J/m² too high on average, and their differences hardly beat predicting none (1.15 against 1.26 J/m²). The work functions of 41 faces, nearly all of elements, were 0.31 eV off, and 0.11 eV too low on average. Works between other compounds, and the distance, are unchecked. About a fifth of the library was added after this comparison: most of its magnets, ordered alloys and semimetals, every crystal of over 24 atoms, and those with Pr, Nd or a noble gas.", "properties": {"work of separation": {"bar": "missed, with an error in a change of 1.18 J/m², against a bar of 0.45 and 1.44 for predicting no change", "least_change_taken_as_resolved": "1.45 J/m²"}, "contact potential": {"bar": "missed, with an error in a change of 0.41 eV, against a bar of 0.30 and 0.82 for predicting no change", "least_change_taken_as_resolved": "0.45 eV"}}}, "warnings": ["Nothing tests how far the two crystals would react in time, or whether this interface could be grown. Other faces, endings or oxygen contents can give very different values."], "caution": "Some of these results are doubtful; see the notes after them.", "substrate": {"formula": "YSb", "space_group": "Fm-3m", "lattice_lengths_A": [6.192, 6.192, 6.192], "face": "(100)", "cells_in_the_ending": 1, "outer_planes_before_relaxing": "YSb, YSb at 3.1 Å", "on_the_relaxed_bare_face": "each element's outermost atom lies at a depth of 0.0 Å for Sb and 0.2 Å for Y", "bare_work_function_eV": 4.08}, "film": {"formula": "BaAg5", "space_group": "P6/mmm", "lattice_lengths_A": [5.825, 5.825, 4.541], "face": "(10-10)", "cells_in_the_ending": 1, "outer_planes_before_relaxing": "Ag, Ag₂ at 0.8 Å, Ag at 1.7 Å", "on_the_relaxed_bare_face": "each element's outermost atom lies at a depth of 0.0 Å for Ag and 3.3 Å for Ba", "note": "The lattice lengths are the unstrained crystal's, and the bare levels the strained film's.", "bare_work_function_eV": 4.14}, "fit": "3 cells of BaAg₅(10-10) on 4 of YSb(100), with [0001] along [011], in 76.7 Å² and 86 atoms; the film is strained by +0.2% and −3.6% in the plane and +2.6% along its normal", "values": {"work_of_separation_J_per_m2": 1.09, "shortest_distance_across_A": 2.64, "contact_potential_eV": 0.06}, "standard_errors": {}, "definitions": {"work_of_separation_J_per_m2": "The energy to part the interface into two relaxed slabs, with the film still strained.", "shortest_distance_across_A": "The shortest distance between an atom of the substrate and one of the film.", "contact_potential_eV": "The film's work function less the substrate's, on the bare faces that join."}, "search": ["the learned potential PET-MAD, with D3's dispersion, relaxed 32 placings of 2 pairs of endings, and has a work of separation of 1.16 J/m² for this one", "YSb ends, before relaxing and in one cell of its face, in YSb, YSb at 3.1 Å", "BaAg₅ ends, before relaxing and in one cell of its face, in Ag, Ag₂ at 0.8 Å, Ag at 1.7 Å"], "other_endings": ["in the same DFT with BaAg₅ ending in BaAg, Ag at 1.7 Å, Ag₂ at 2.5 Å, which ranks 0.13 J/m² behind: contact potential −1.28 eV and work of separation 0.96 J/m², with a bare work function of 2.80 eV for BaAg₅ and Ag–Sb nearest across (its joined cell's furthest atom, of Y, moved 0.43 Å)"], "bonding": "shortest distance across 2.64 Å (Ag–Sb, the film's atom first); contacts within 1.17 times their covalent radii and 0.7 Å of both atoms' shortest: Ag–Sb 6.5 per nm² at 2.64–3.27 Å, Ag–Y 15.6 per nm² at 3.10–3.70 Å", "structure": {"cell_A": [[4.379, 0.0, 0.0], [0.0, 17.515, 0.0], [0.0, 0.0, 38.4]], "symbols": "Y Sb Y Sb Y Sb Y Sb Y Sb Y Sb Y Sb Y Sb Y Sb Y Sb Y Sb Y Sb Y Sb Y Sb Y Sb Y Sb Ba Ag Ag Ag Ag Ag Ba Ag Ag Ag Ag Ag Ba Ag Ag Ag Ag Ag Ba Ag Ag Ag Ag Ag Ba Ag Ag Ag Ag Ag Ba Ag Ag Ag Ag Ag Ba Ag Ag Ag Ag Ag Ba Ag Ag Ag Ag Ag Ba Ag Ag Ag Ag Ag", "substrate_atoms": 32, "positions_from_the_learned_potential_A": [[2.19, 2.2, 6.81], [4.38, 0.01, 6.56], [0.0, 0.01, 9.72], [2.19, 2.2, 9.8], [2.2, 2.19, 12.91], [0.0, 0.01, 12.83], [0.03, 17.49, 15.87], [2.22, 2.18, 16.17], [2.19, 6.58, 6.81], [4.38, 4.39, 6.56], [0.0, 4.38, 9.72], [2.19, 6.57, 9.8], [2.19, 6.58, 12.88], [0.0, 4.38, 12.83], [0.03, 4.39, 15.86], [2.18, 6.65, 16.05], [2.19, 10.96, 6.81], [4.38, 8.77, 6.56], [0.0, 8.76, 9.72], [2.19, 10.95, 9.8], [2.19, 10.95, 12.74], [0.0, 8.75, 12.86], [4.35, 8.83, 15.96], [2.15, 10.95, 15.67], [2.19, 15.33, 6.81], [4.38, 13.14, 6.56], [0.0, 13.14, 9.72], [2.19, 15.33, 9.8], [2.19, 15.32, 12.87], [4.38, 13.15, 12.84], [4.35, 13.06, 15.93], [2.18, 15.22, 16.03], [2.32, 10.88, 31.84], [0.12, 13.8, 31.71], [2.31, 13.81, 30.0], [0.12, 12.33, 29.21], [0.12, 9.45, 29.22], [2.31, 10.89, 28.37], [2.31, 13.8, 26.64], [0.12, 10.89, 26.64], [2.31, 10.89, 24.91], [0.12, 9.43, 24.05], [0.12, 12.35, 24.05], [2.31, 7.97, 23.19], [2.34, 10.89, 21.56], [0.13, 13.92, 21.4], [2.31, 13.86, 19.51], [0.14, 12.29, 19.1], [0.13, 9.46, 19.16], [2.33, 10.85, 18.29], [2.32, 5.04, 31.84], [0.12, 7.96, 31.71], [2.31, 7.97, 30.0], [0.12, 6.49, 29.21], [0.12, 3.61, 29.22], [2.31, 5.05, 28.37], [2.31, 7.97, 26.64], [0.12, 5.05, 26.64], [2.31, 5.05, 24.91], [0.12, 3.59, 24.05], [0.12, 6.51, 24.05], [2.31, 2.13, 23.19], [2.31, 5.08, 21.46], [0.12, 7.84, 21.43], [2.31, 7.91, 19.55], [0.1, 6.47, 18.58], [0.09, 3.63, 19.16], [2.28, 4.71, 18.04], [2.32, 16.72, 31.84], [0.12, 2.12, 31.71], [2.31, 2.13, 30.0], [0.12, 0.65, 29.21], [0.12, 15.28, 29.22], [2.31, 16.72, 28.37], [2.31, 2.13, 26.64], [0.12, 16.72, 26.64], [2.31, 16.72, 24.91], [0.12, 15.26, 24.05], [0.12, 0.67, 24.05], [2.31, 13.8, 23.19], [2.31, 16.69, 21.46], [0.11, 2.14, 21.56], [2.29, 2.14, 19.77], [0.09, 0.64, 19.18], [0.11, 15.33, 18.59], [2.28, 17.1, 18.05]], "relaxed_positions_A": [[2.19, 2.2, 6.81], [4.38, 0.01, 6.56], [0.0, 0.01, 9.72], [2.19, 2.2, 9.8], [2.2, 2.19, 12.9], [0.01, 0.01, 12.84], [0.03, 17.49, 15.87], [2.21, 2.19, 16.15], [2.19, 6.58, 6.81], [4.38, 4.39, 6.56], [0.0, 4.38, 9.72], [2.19, 6.57, 9.8], [2.19, 6.57, 12.87], [0.01, 4.38, 12.83], [0.03, 4.4, 15.86], [2.19, 6.66, 16.07], [2.19, 10.96, 6.81], [4.38, 8.77, 6.56], [0.0, 8.76, 9.72], [2.19, 10.95, 9.8], [2.19, 10.95, 12.76], [0.0, 8.74, 12.86], [4.37, 8.83, 15.95], [2.18, 10.95, 15.71], [2.19, 15.33, 6.81], [4.38, 13.14, 6.56], [0.0, 13.14, 9.72], [2.19, 15.33, 9.8], [2.19, 15.33, 12.87], [4.38, 13.15, 12.85], [4.37, 13.06, 15.93], [2.19, 15.23, 16.04], [2.31, 10.89, 31.93], [0.11, 13.8, 31.8], [2.3, 13.81, 30.09], [0.11, 12.33, 29.3], [0.11, 9.45, 29.3], [2.3, 10.89, 28.46], [2.3, 13.81, 26.72], [0.11, 10.89, 26.72], [2.3, 10.89, 25.0], [0.11, 9.43, 24.14], [0.11, 12.35, 24.14], [2.3, 7.97, 23.28], [2.35, 10.89, 21.61], [0.12, 13.9, 21.48], [2.31, 13.83, 19.6], [0.12, 12.31, 19.13], [0.12, 9.46, 19.16], [2.32, 10.87, 18.34], [2.31, 5.05, 31.93], [0.11, 7.97, 31.8], [2.3, 7.97, 30.09], [0.11, 6.49, 29.3], [0.11, 3.61, 29.3], [2.3, 5.05, 28.46], [2.3, 7.97, 26.72], [0.11, 5.05, 26.72], [2.3, 5.05, 25.0], [0.11, 3.59, 24.14], [0.11, 6.51, 24.14], [2.3, 2.13, 23.28], [2.31, 5.08, 21.51], [0.12, 7.87, 21.49], [2.3, 7.94, 19.62], [0.1, 6.44, 18.77], [0.08, 3.61, 19.18], [2.27, 4.74, 18.07], [2.31, 16.72, 31.93], [0.11, 2.13, 31.8], [2.3, 2.13, 30.09], [0.11, 0.65, 29.3], [0.11, 15.29, 29.3], [2.3, 16.73, 28.46], [2.3, 2.13, 26.72], [0.11, 16.73, 26.72], [2.3, 16.73, 25.0], [0.11, 15.27, 24.14], [0.11, 0.67, 24.14], [2.3, 13.81, 23.28], [2.31, 16.7, 21.52], [0.11, 2.14, 21.61], [2.28, 2.14, 19.79], [0.09, 0.66, 19.2], [0.1, 15.35, 18.76], [2.27, 17.06, 18.09]], "largest_force_eV_per_A": 0.032}, "notes_on_the_results": {"warnings": ["YSb has few states at its Fermi level, which its faces, strain or doping can therefore move, and it's calculated without spin–orbit coupling."]}, "run_times": ["structure search with the learned potential PET-MAD and D3 (86 atoms): 109 s on 16 vCPUs (AMD EPYC).", "r²SCAN+rVV10 relaxation of a slab in our DFT code, 5 runs (32 to 86 atoms): 37 to 210 s each on 16 vCPUs (AMD EPYC).", "r²SCAN+rVV10 single point of a slab in our DFT code, 2 runs (86 atoms): 225 to 231 s each on 60 vCPUs (AMD EPYC).", "r²SCAN+rVV10 single point of a slab in our DFT code, 3 runs (32 to 54 atoms): 47 to 201 s each on 16 vCPUs (AMD EPYC)."]}